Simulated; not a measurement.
{"material": "amorphous Si₀.₇Ti₀.₃O₂ on monolayer MoS₂", "family": "amorphous insulators on monolayer channels", "design": {"channel": "MoS2", "host": "Si", "guest": "Ti", "share": 0.3, "nitrogen": 0}, "what": "one periodic stack of amorphous Si₀.₇Ti₀.₃O₂ and monolayer MoS₂, with two interfaces", "formula": "Mo12Ti12H8O84S24Si28", "method": "A stack is periodic, with one perfect trigonal prismatic sheet of 12 formula units between the two faces of a film of the insulator. The film was melted and quenched alone by the learned potential PET-MAD, with every mass set to 25 u, and four hydrogens on each face, which extra anions balance (two H₂O in an oxide). Restraints kept it within 21 Å, the anions apart, and each hydrogen on an anion near its face. That potential, with D3's dispersion, laid the sheet on the film and set the stack's height. Then r²SCAN+rVV10 relaxed its atoms for up to about eight steps at Γ, and r²SCAN at one other k-point lined up the sheet and the film's middle by the potentials at their atoms. The insulator's edges are medians over 6 cells of the glass alone, which PET-MAD quenched and r²SCAN relaxed. They are from PBE0 with 1/ε∞ of exact exchange, in one snapshot of PET-MAD's zero-point and 300 K vibrations. The sheet is cut from the 2H crystal, as r²SCAN+rVV10 relaxes that. Its edges are the free sheet's in HSE06, each moved as spin–orbit coupling moves r²SCAN's. The code is our DFT code, but for the crystal, the spin–orbit shifts and the glass's ε∞, which are VASP's.", "check_against_measurements": {"summary": "This method failed its check, against 20 barriers for holes by photoemission on MoS₂ and WS₂ of one or more layers. A change of insulator was 1.31 eV off (root mean square), where 0.5 was allowed and predicting no change gives 1.28. The values were 1.0 eV off, and the worst, one each of TiO₂ and ZnO, 2.5 eV. Three changes of channel on silica were 0.95 eV off, against 0.57. Six conduction edges by internal photoemission were from 0.4 eV too low to 1.4 eV too high. These figures are from before hydrogen was tethered to the anions in the melt. The channel's gap, which the barrier for electrons subtracts, is unchecked, as are the density, the permittivity and the bonds.", "properties": {}}, "caveats": ["The barriers rest on the dipoles of the film's faces, which the potential and the assumed amount of hydrogen set, and the standard errors leave that out. The potential feels no long-range field, and nothing keeps a film unpolarised. So a stack's barriers are for the film's middle, between faces whose own can differ by 2 eV. An insulator that is grown on a sheet may meet it quite differently, and its screening of the sheet's gap isn't included.", "A stack has a gap if r²SCAN gives it over 0.3 eV at its one k-point. The others are averaged in, and the mean is unsound if they are the majority.", "By our own rule, a cell is partly crystallised if its cations' strongest Bragg peak is over half a perfect crystal's. Glassy ones have 0.15 to 0.4 of it, and some lie between.", "The hybrid's gaps of these glasses can miss those of real films by about 2 eV either way. Silica's is 9.9 eV against a measured 8.9 (Afanas'ev and Stesmans, 2000).", "The quick quench leaves defects in some films, such as molecules of water, or silicon with under four anions."], "against_photoemission": "This very pair wasn't compared. In the check's SiO₂ on monolayer MoS₂, the insulator's conduction edge over the channel's valence edge is 1.41 eV above one group's measured value. In the check's SiO₂ on multilayer MoS₂, the insulator's conduction edge over the channel's valence edge is 0.97 eV above one group's measured value. This design may miss by another amount.", "this_stack": {"electron_barrier_ev": 1.035, "hole_barrier_ev": 4.089, "r2scan_gap_at_one_k_point_ev": 1.674}, "mean_of_all_stacks": {"electron_barrier_ev": 1.43, "hole_barrier_ev": 3.693, "percent_with_a_gap": 100.0}, "partly_crystallised": false, "strongest_bragg_peak_of_the_cations": 0.227, "closest_pair_across_without_hydrogen": {"atoms": "S–O", "angstrom": 2.89}, "hydrogens_on_no_anion": 0, "oxygens_with_two_or_more_hydrogens": 0, "silicons_with_under_four_anions": 0, "quench_ps": 13.8, "structure_from_learned_potential": {"lattice_angstrom": [[11.0, 0.0, 0.0], [-5.5, 9.526, 0.0], [0.0, 0.0, 28.244]], "sites_fractional": [["Mo", 0.1493, 0.6497, 0.0499], ["S", 0.8145, 0.3162, 0.995], ["S", 0.8141, 0.3143, 0.105], ["Mo", 0.3159, 0.9832, 0.0502], ["S", 0.9813, 0.6488, 0.9952], ["S", 0.9829, 0.6509, 0.1048], ["Mo", 0.1491, 0.1502, 0.0498], ["S", 0.8155, 0.816, 0.9951], ["S", 0.8164, 0.8173, 0.1048], ["Mo", 0.3159, 0.4836, 0.0497], ["S", 0.9822, 0.1499, 0.9948], ["S", 0.9819, 0.1501, 0.1049], ["Mo", 0.483, 0.8167, 0.0498], ["S", 0.1486, 0.4831, 0.9949], ["S", 0.149, 0.483, 0.1048], ["Mo", 0.481, 0.3152, 0.0511], ["S", 0.1496, 0.9834, 0.9949], ["S", 0.149, 0.9839, 0.105], ["Mo", 0.6489, 0.6492, 0.0504], ["S", 0.3166, 0.3168, 0.995], ["S", 0.314, 0.3181, 0.1049], ["Mo", 0.8152, 0.983, 0.0499], ["S", 0.4834, 0.65, 0.9949], ["S", 0.4822, 0.6502, 0.1049], ["Mo", 0.6485, 0.1489, 0.05], ["S", 0.3159, 0.8167, 0.9951], ["S", 0.3163, 0.8165, 0.1049], ["Mo", 0.8146, 0.4815, 0.0506], ["S", 0.482, 0.1501, 0.9954], ["S", 0.4825, 0.1488, 0.1056], ["Mo", 0.9828, 0.8171, 0.0498], ["S", 0.6466, 0.4798, 0.9968], ["S", 0.6488, 0.4832, 0.106], ["Mo", 0.9813, 0.316, 0.0499], ["S", 0.6489, 0.9832, 0.9947], ["S", 0.6489, 0.9829, 0.105], ["Ti", 0.6464, 0.0037, 0.7805], ["O", 0.0593, 0.5008, 0.8761], ["Si", 0.341, 0.9714, 0.5475], ["O", 0.4566, 0.9021, 0.7649], ["O", 0.384, 0.4364, 0.842], ["O", 0.503, 0.727, 0.689], ["O", 0.9734, 0.6505, 0.826], ["O", 0.198, 0.017, 0.445], ["O", 0.5586, 0.5765, 0.6129], ["O", 0.5843, 0.2344, 0.6379], ["Ti", 0.2687, 0.0789, 0.3865], ["Si", 0.5977, 0.711, 0.7287], ["Si", 0.5863, 0.143, 0.4867], ["O", 0.8932, 0.3078, 0.2911], ["Si", 0.4299, 0.7973, 0.6597], ["O", 0.2196, 0.1852, 0.8805], ["Si", 0.1487, 0.6178, 0.311], ["Si", 0.6081, 0.4178, 0.2964], ["Ti", 0.3136, 0.8967, 0.7324], ["Si", 0.6989, 0.6334, 0.6451], ["O", 0.3066, 0.8371, 0.431], ["Si", 0.5252, 0.5734, 0.823], ["Si", 0.3667, 0.8696, 0.3763], ["O", 0.6675, 0.1735, 0.7707], ["O", 0.7938, 0.8282, 0.2181], ["O", 0.7957, 0.5268, 0.4333], ["O", 0.1042, 0.2134, 0.5317], ["O", 0.7779, 0.3729, 0.7061], ["Si", 0.3768, 0.2906, 0.8571], ["O", 0.447, 0.7211, 0.454], ["Ti", 0.92, 0.9861, 0.7553], ["Si", 0.6748, 0.4635, 0.8691], ["Si", 0.9615, 0.3298, 0.3442], ["Si", 0.1377, 0.3587, 0.5574], ["O", 0.5138, 0.8667, 0.3762], ["O", 0.5586, 0.99, 0.4707], ["O", 0.349, 0.4444, 0.2169], ["O", 0.0167, 0.7478, 0.4696], ["O", 0.6589, 0.5825, 0.3042], ["O", 0.9526, 0.462, 0.1983], ["Si", 0.4105, 0.8396, 0.4726], ["O", 0.7637, 0.6885, 0.4976], ["O", 0.5749, 0.6972, 0.8621], ["Ti", 0.8643, 0.3785, 0.5468], ["Si", 0.7345, 0.3692, 0.6529], ["O", 0.0735, 0.0967, 0.7929], ["Si", 0.3236, 0.2995, 0.2411], ["O", 0.5818, 0.7551, 0.5349], ["Si", 0.0315, 0.8026, 0.8029], ["Si", 0.1003, 0.9106, 0.4852], ["O", 0.0812, 0.3229, 0.6117], ["O", 0.799, 0.7996, 0.6304], ["O", 0.7529, 0.5192, 0.6353], ["O", 0.5357, 0.9683, 0.6551], ["O", 0.2201, 0.6145, 0.2607], ["O", 0.9817, 0.9512, 0.501], ["O", 0.3885, 0.0221, 0.3633], ["O", 0.7149, 0.877, 0.4406], ["O", 0.43, 0.5957, 0.3039], ["Si", 0.5907, 0.6726, 0.3235], ["Si", 0.9442, 0.4955, 0.8391], ["O", 0.1854, 0.9369, 0.5341], ["O", 0.2521, 0.7564, 0.3403], ["Si", 0.1761, 0.0861, 0.8315], ["O", 0.5214, 0.3305, 0.8856], ["Ti", 0.4583, 0.627, 0.5754], ["O", 0.5244, 0.7647, 0.2233], ["Ti", 0.7165, 0.364, 0.4004], ["O", 0.3929, 0.7204, 0.6089], ["O", 0.2994, 0.4734, 0.5523], ["Si", 0.4679, 0.0709, 0.6484], ["Si", 0.5685, 0.7867, 0.4124], ["Ti", 0.3749, 0.6051, 0.2453], ["O", 0.7274, 0.0262, 0.2344], ["O", 0.3645, 0.0014, 0.6029], ["O", 0.9081, 0.8243, 0.7808], ["O", 0.643, 0.524, 0.8208], ["O", 0.2933, 0.2516, 0.3728], ["O", 0.9695, 0.9877, 0.693], ["O", 0.7034, 0.8665, 0.7495], ["O", 0.7389, 0.5927, 0.907], ["O", 0.8511, 0.0837, 0.6362], ["O", 0.4991, 0.6138, 0.7709], ["O", 0.7118, 0.4146, 0.2566], ["Ti", 0.8488, 0.286, 0.7479], ["Ti", 0.8896, 0.4481, 0.2574], ["O", 0.9659, 0.2998, 0.6961], ["O", 0.3497, 0.8367, 0.525], ["O", 0.7326, 0.2299, 0.5158], ["O", 0.1817, 0.2332, 0.2728], ["O", 0.3774, 0.0557, 0.6952], ["O", 0.1182, 0.0117, 0.3473], ["O", 0.8591, 0.5254, 0.524], ["Si", 0.9868, 0.0547, 0.5443], ["O", 0.6259, 0.3593, 0.347], ["O", 0.0179, 0.014, 0.5964], ["O", 0.5911, 0.2325, 0.4408], ["O", 0.1082, 0.4809, 0.344], ["O", 0.6724, 0.6345, 0.7016], ["O", 0.0346, 0.4091, 0.533], ["Ti", 0.7435, 0.8447, 0.5018], ["O", 0.3419, 0.1775, 0.8132], ["O", 0.7865, 0.4113, 0.8623], ["O", 0.9481, 0.4121, 0.7928], ["Si", 0.9385, 0.2542, 0.6428], ["O", 0.6515, 0.9702, 0.844], ["O", 0.8474, 0.3356, 0.6177], ["O", 0.5849, 0.6738, 0.3805], ["O", 0.2879, 0.7713, 0.6859], ["Si", 0.8569, 0.623, 0.4802], ["O", 0.8238, 0.0105, 0.5383], ["O", 0.4566, 0.1142, 0.5208], ["O", 0.9989, 0.602, 0.2941], ["O", 0.1494, 0.8333, 0.7629], ["O", 0.4501, 0.3282, 0.2774], ["O", 0.9969, 0.2076, 0.355], ["O", 0.6789, 0.8282, 0.3007], ["O", 0.1138, 0.9219, 0.8441], ["O", 0.8535, 0.3284, 0.3836], ["O", 0.3128, 0.1937, 0.1992], ["Si", 0.684, 0.8653, 0.244], ["Si", 0.9064, 0.9677, 0.6403], ["Ti", 0.1397, 0.1834, 0.3343], ["O", 0.8506, 0.1126, 0.7649], ["H", 0.7916, 0.745, 0.2299], ["H", 0.0026, 0.5419, 0.1778], ["H", 0.3042, 0.1059, 0.2085], ["H", 0.7986, 0.1, 0.2536], ["H", 0.0807, 0.5622, 0.9028], ["H", 0.5993, 0.7941, 0.8554], ["H", 0.7167, 0.042, 0.865], ["H", 0.7051, 0.6577, 0.9011]]}, "structure_after_r2scan": {"lattice_angstrom": [[11.0, 0.0, 0.0], [-5.5, 9.526, 0.0], [0.0, 0.0, 28.244]], "sites_fractional": [["Mo", 0.1107, 0.6183, 0.0488], ["S", 0.7761, 0.2852, 0.9933], ["S", 0.7766, 0.2842, 0.1041], ["Mo", 0.2763, 0.9514, 0.0489], ["S", 0.9433, 0.6179, 0.9937], ["S", 0.9436, 0.6186, 0.1037], ["Mo", 0.11, 0.1189, 0.0486], ["S", 0.7766, 0.7854, 0.9938], ["S", 0.7771, 0.7855, 0.1042], ["Mo", 0.2775, 0.4523, 0.0484], ["S", 0.9433, 0.1184, 0.9933], ["S", 0.9436, 0.1191, 0.1041], ["Mo", 0.4439, 0.7853, 0.0486], ["S", 0.1104, 0.4518, 0.9933], ["S", 0.1112, 0.4512, 0.1036], ["Mo", 0.4421, 0.2842, 0.0499], ["S", 0.1102, 0.9521, 0.9934], ["S", 0.1101, 0.9526, 0.1041], ["Mo", 0.6102, 0.6182, 0.0492], ["S", 0.2778, 0.2853, 0.9935], ["S", 0.275, 0.2861, 0.104], ["Mo", 0.7769, 0.9522, 0.0489], ["S", 0.4449, 0.6189, 0.9933], ["S", 0.4432, 0.6188, 0.1041], ["Mo", 0.6099, 0.1183, 0.0488], ["S", 0.2769, 0.7852, 0.9934], ["S", 0.2771, 0.7847, 0.1041], ["Mo", 0.7758, 0.4509, 0.049], ["S", 0.4428, 0.1187, 0.9938], ["S", 0.4432, 0.1169, 0.1044], ["Mo", 0.9437, 0.7858, 0.0487], ["S", 0.6072, 0.449, 0.995], ["S", 0.6098, 0.4514, 0.1049], ["Mo", 0.9433, 0.285, 0.0485], ["S", 0.6105, 0.9522, 0.9934], ["S", 0.6102, 0.9518, 0.1041], ["Ti", 0.6618, 0.016, 0.7839], ["O", 0.0635, 0.4992, 0.877], ["Si", 0.3522, 0.983, 0.5463], ["O", 0.4755, 0.9159, 0.7636], ["O", 0.388, 0.4357, 0.841], ["O", 0.5239, 0.7469, 0.6899], ["O", 0.9835, 0.654, 0.8263], ["O", 0.1914, 0.018, 0.4412], ["O", 0.5679, 0.5832, 0.6145], ["O", 0.5922, 0.2433, 0.6355], ["Ti", 0.2676, 0.0778, 0.3829], ["Si", 0.6073, 0.7178, 0.7307], ["Si", 0.6038, 0.1498, 0.4873], ["O", 0.9016, 0.3164, 0.2911], ["Si", 0.4433, 0.8085, 0.6604], ["O", 0.2256, 0.1876, 0.8809], ["Si", 0.1671, 0.6258, 0.3105], ["Si", 0.6271, 0.4293, 0.2971], ["Ti", 0.3299, 0.9098, 0.7333], ["Si", 0.7089, 0.6411, 0.6466], ["O", 0.3235, 0.8547, 0.4324], ["Si", 0.5284, 0.5751, 0.8231], ["Si", 0.379, 0.8794, 0.3771], ["O", 0.6838, 0.1865, 0.7782], ["O", 0.8339, 0.9233, 0.2193], ["O", 0.8036, 0.5322, 0.434], ["O", 0.1084, 0.2186, 0.5312], ["O", 0.7757, 0.3667, 0.7067], ["Si", 0.3808, 0.2902, 0.856], ["O", 0.4552, 0.7282, 0.4538], ["Ti", 0.926, 0.986, 0.7557], ["Si", 0.6798, 0.4637, 0.8681], ["Si", 0.9779, 0.3385, 0.3427], ["Si", 0.1458, 0.3643, 0.5575], ["O", 0.5274, 0.8793, 0.3772], ["O", 0.5756, 0.9953, 0.4736], ["O", 0.3731, 0.4615, 0.2157], ["O", 0.0226, 0.7523, 0.4708], ["O", 0.6797, 0.5919, 0.3087], ["O", 0.9767, 0.4774, 0.1988], ["Si", 0.4236, 0.8489, 0.4738], ["O", 0.7679, 0.692, 0.4981], ["O", 0.5732, 0.6964, 0.8625], ["Ti", 0.8761, 0.3878, 0.5486], ["Si", 0.7413, 0.3743, 0.6532], ["O", 0.0713, 0.0984, 0.7956], ["Si", 0.3481, 0.3169, 0.2398], ["O", 0.5858, 0.7596, 0.5351], ["Si", 0.0429, 0.8058, 0.8032], ["Si", 0.1049, 0.9169, 0.484], ["O", 0.0892, 0.3276, 0.6117], ["O", 0.8085, 0.8065, 0.631], ["O", 0.7637, 0.5271, 0.637], ["O", 0.5451, 0.9788, 0.6525], ["O", 0.245, 0.6355, 0.2606], ["O", 0.9859, 0.9549, 0.5018], ["O", 0.395, 0.0281, 0.3617], ["O", 0.7248, 0.8824, 0.441], ["O", 0.4511, 0.6075, 0.3015], ["Si", 0.6084, 0.6827, 0.3238], ["Si", 0.9525, 0.4985, 0.8395], ["O", 0.1991, 0.9525, 0.531], ["O", 0.2623, 0.7591, 0.3436], ["Si", 0.1772, 0.0874, 0.8328], ["O", 0.5265, 0.3281, 0.8829], ["Ti", 0.4666, 0.6314, 0.5766], ["O", 0.5505, 0.7842, 0.2246], ["Ti", 0.7356, 0.3717, 0.4001], ["O", 0.4029, 0.7251, 0.6105], ["O", 0.3088, 0.4764, 0.5531], ["Si", 0.4755, 0.0801, 0.6471], ["Si", 0.5782, 0.7942, 0.4126], ["Ti", 0.3972, 0.6229, 0.2432], ["O", 0.6977, 0.0465, 0.2528], ["O", 0.3702, 0.0121, 0.6019], ["O", 0.9214, 0.8257, 0.7784], ["O", 0.6489, 0.5291, 0.8207], ["O", 0.296, 0.2512, 0.3695], ["O", 0.9801, 0.9936, 0.6935], ["O", 0.7137, 0.8679, 0.7551], ["O", 0.7434, 0.5871, 0.9079], ["O", 0.8608, 0.0911, 0.6374], ["O", 0.5021, 0.6153, 0.7707], ["O", 0.7285, 0.43, 0.2555], ["Ti", 0.8591, 0.2928, 0.7489], ["Ti", 0.9041, 0.4591, 0.2564], ["O", 0.9788, 0.3126, 0.6965], ["O", 0.3597, 0.8459, 0.5257], ["O", 0.7477, 0.2366, 0.5179], ["O", 0.2016, 0.249, 0.2696], ["O", 0.3893, 0.0664, 0.6948], ["O", 0.1245, 0.0147, 0.3412], ["O", 0.8646, 0.5308, 0.5253], ["Si", 0.9926, 0.0598, 0.5448], ["O", 0.6452, 0.3616, 0.3459], ["O", 0.0264, 0.0209, 0.5967], ["O", 0.6137, 0.2356, 0.4399], ["O", 0.1298, 0.4834, 0.3402], ["O", 0.6822, 0.6424, 0.7029], ["O", 0.0465, 0.4206, 0.5337], ["Ti", 0.7494, 0.8497, 0.5026], ["O", 0.3408, 0.1759, 0.8121], ["O", 0.7923, 0.413, 0.86], ["O", 0.9639, 0.4213, 0.7923], ["Si", 0.9485, 0.262, 0.6438], ["O", 0.6663, 0.9749, 0.8466], ["O", 0.8567, 0.3427, 0.6185], ["O", 0.5923, 0.6807, 0.3807], ["O", 0.3021, 0.7828, 0.687], ["Si", 0.8626, 0.6277, 0.4812], ["O", 0.8292, 0.0144, 0.5396], ["O", 0.471, 0.1239, 0.5195], ["O", 0.0155, 0.6075, 0.2952], ["O", 0.1665, 0.841, 0.7649], ["O", 0.4682, 0.3443, 0.2788], ["O", 0.0048, 0.2096, 0.3523], ["O", 0.7009, 0.8389, 0.3024], ["O", 0.1167, 0.9237, 0.8451], ["O", 0.8808, 0.3477, 0.3844], ["O", 0.3451, 0.2113, 0.1993], ["Si", 0.6983, 0.9008, 0.2495], ["Si", 0.9159, 0.9748, 0.641], ["Ti", 0.1472, 0.1876, 0.3292], ["O", 0.8558, 0.1172, 0.7606], ["H", 0.847, 0.8437, 0.2149], ["H", 0.9661, 0.5233, 0.1709], ["H", 0.3823, 0.1512, 0.2074], ["H", 0.7746, 0.1294, 0.2672], ["H", 0.0698, 0.5366, 0.9082], ["H", 0.6046, 0.7954, 0.8567], ["H", 0.6771, 0.0344, 0.8731], ["H", 0.7115, 0.6543, 0.9044]]}, "definitions": "The barrier for holes is the channel's valence edge less the insulator's, and that for electrons is the insulator's conduction edge less the channel's. By our own rule, the glass's valence edge passes over one filled level for every 20 anions, which in oxides usually puts it 0.2 to 0.7 eV under the highest, and with nitrogen can put it further. Its conduction edge passes over up to as many empty levels that are spread over fewer than ten atoms.", "run_times": ["r²SCAN and HSE06 on the channel in our DFT code, 2 runs (3 to 12 atoms): 8 to 30 s each on 16 vCPUs (AMD EPYC, Intel Xeon).", "melt, quench and vibrations of the glass with PET-MAD, 6 runs (111 atoms): 951 to 2,157 s each on 4 vCPUs (AMD EPYC, Intel Xeon).", "r²SCAN relaxation of the glass in our DFT code, 6 runs (111 atoms): 108 to 285 s each on 16 vCPUs (AMD EPYC).", "levels of the glass in our DFT code, once with HSE06 and twice with dielectric-dependent PBE0, 6 runs (111 atoms): 272 to 908 s each on 16 vCPUs (AMD EPYC, Intel Xeon).", "melt and quench of the film with PET-MAD, 16 runs (132 atoms): 1,597 to 3,472 s each on 4 vCPUs (AMD EPYC).", "relaxation of the sheet on the film with PET-MAD and D3, 16 runs (168 atoms): 308 to 651 s each on 4 vCPUs (AMD EPYC).", "r²SCAN+rVV10 relaxation of the stack in our DFT code, 16 runs (168 atoms): 65 to 126 s each on 16 vCPUs (AMD EPYC)."]}